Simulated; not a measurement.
{"formula": "DyAl2", "space_group": "Fd-3m", "property": "phonon-limited electrical resistivity", "method": {"name": "Harmonic phonons and their coupling to the electrons by linear response in r²SCAN, without spin–orbit coupling, and then the Boltzmann equation, whose result our own script scales to the converged plasma energy", "program": "our DFT code", "known_error": "In our tests it gave 0.35 to 1.6 times the measured resistivities of 37 compounds, and typically 0.85 times, but no crystal in those tests has 4f moments."}, "notes": ["The mesh of phonons stands for a supercell 14 Å wide. The electrons' smearing of 0.4 eV, with which the phonons were calculated, can hide a weak charge-density wave. For the sums over the Fermi surface, the phonons and their coupling were interpolated onto a much denser mesh.", "The wire is a square one along an edge of the cubic cell, whose walls scatter every electron diffusely. Wires in other directions may differ: in our two tests on cubic metals, they gave up to 7% more in NiAl, and about twice as much in ReO₃.", "In our tests on 20 superconductors, λ in r²SCAN was typically 1.5 times the value inferred from experiment.", "The remaining notes are on the crystal's structure and ground state.", "Dy is calculated as trivalent, with its 4f electrons held in the core, so their moment and levels are left out. Its PAW file is pslibrary's, regenerated with an added f projector that was set by agreement with VASP."], "caution": "Some of these results are doubtful; see the notes after them.", "values": {"resistivity_300K_microohm_cm": 38, "resistivity_rise_300K_percent_per_K": 0.38, "resistivity_77K_microohm_cm": 5.2, "resistivity_of_8nm_wire_along_best_of_three_axes_300K_microohm_cm": 62, "current_weighted_mean_free_path_300K_nm": 5.8, "drude_lifetime_300K_fs": 9.5, "electronic_thermal_conductivity_by_wiedemann_franz_300K_W_per_m_K": 19, "plasma_energy_eV": 3.7, "root_mean_square_fermi_speed_1e6_m_per_s": 0.38, "states_of_both_spins_at_fermi_level_per_eV_per_atom": 0.72, "electron_phonon_coupling_lambda": 0.49, "transport_electron_phonon_coupling": 0.49, "phonon_energy_below_which_half_of_the_transport_coupling_lies_meV": 22, "phonon_energy_below_which_half_of_the_resistivity_at_77K_lies_meV": 14}, "structure": {"origin_choice": 2, "cell": {"a": 7.828}, "sites": [["Dy", "8a", 0.125, 0.125, 0.125], ["Al", "16d", 0.5, 0.5, 0.5]], "relaxed_in": "r²SCAN", "starting_structure": "a calculated one from the Materials Project"}, "ground_state": {"method": "r²SCAN", "program": "our DFT code", "energy_above_hull_meV_per_atom": 0, "magnetic_order_without_4f_moments": "none"}, "notes_on_the_results": {"notes": ["In μΩ cm, the resistivity is 1207 times the transport coupling, λ_tr, over the square of the plasma energy in eV, times 0.93 for how fully 300 K excites the phonons, and times 0.93 for the rest: the current favours the states that scatter least, and the bands change within kT of the Fermi level. The rise with temperature and the value at 77 K are by Ziman's formula, which at 77 K lay 10 to 80% above the full Boltzmann equation in our tests.", "The mean free path isn't scaled to the converged plasma energy, and its convergence with the mesh for the Fermi surface wasn't checked. With an eighth of the points on the mesh for the Fermi surface, the resistivity comes out within 1%, and the wire's differs by under 1%. The full mesh's density of states is within 3% of the converged one. The phonons' own mesh wasn't refined. At q = (0.5, 0.5, 0.5) in the reciprocal axes of the cell that is given, where a distortion would double the primitive cell, the phonons are merely interpolated, so an instability there could be missed.", "The Fermi level lies on a narrow peak, where the density of states is 30% above its mean over about 0.2 eV either way. The smeared phonons don't feel that peak, and scattering would wash it out, so λ may be too high. The 4f moments of Dy, which would scatter the carriers too, are left out.", "The remaining notes are on the crystal's structure and ground state.", "Learned potentials relaxed some other structures of this formula and put them higher, and DFT didn't calculate them, so one may still be lower."]}, "run_times": {"this_property": ["Our DFT code, r²SCAN single point, 2 runs (6 atoms): 4 s (4×4×4 k-mesh) and 9 s (9×9×9 k-mesh) on 4 vCPUs.", "Our DFT code, r²SCAN relaxation (6 atoms, 7×7×7 k-mesh, 2 steps): 6 s on 4 vCPUs (AMD EPYC).", "Our DFT code, r²SCAN DFPT electron–phonon coupling with its ground state, Boltzmann resistivity and Eliashberg equations (6 atoms, 432 k-points, 16-point q-mesh, 16,000-point fine k- and q-mesh): 15 min on 16 vCPUs (AMD EPYC).", "Together these used 4.1 vCPU-hours."]}}